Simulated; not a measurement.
{"formula": "Co3Ga5", "space_group": "P-4n2", "property": "magnetic ground state among collinear orders", "method": {"name": "r²SCAN", "program": "dft", "known_error": "On metals of V to Ni other than oxides and halides in our tests, it told rightly whether a magnet has a net moment or is an antiferromagnet in 82 of 96, made strong magnets' net moments 14% too large on average, and gave moments to 13 of 22 that have no magnetic order. Its competing phases and elements may have used any of our builds. Put on one zero, their energies agreed within 0.13 meV per atom in nine of ten, but about one magnetic run in fifty ended in another state."}, "notes": ["The moments are spins alone, and a site's is that within a sphere whose radius is about 0.4 of its atom's shortest bond.", "A label such as Co1 counts that element's sites, in the structure's order.", "The polarisation is averaged over about 0.1 eV.", "Moments that are too large can reverse the polarisation's sign, as they do in iron.", "r²SCAN puts the magnetic metals Cr, Fe and Co too low in energy beside many of their compounds, so one that has been made can seem unstable, most of all where that element is among its competing phases.", "r²SCAN can give a metal moments that are too large, or that the real one lacks, and can choose the wrong order."], "caution": "Some of these results are doubtful; see the notes after them.", "values": {"magnetic_order": "ferrimagnetic", "kind_of_order_is_decided_in_this_method": true, "net_moment_μB_per_formula_unit": 0.0, "site_moments_μB": {"Co1": -0.75, "Co2": 0.82, "Co3": -0.79, "Co4": 0.76}, "spin_polarisation_at_fermi_level_percent": 5, "list_of_orders": [{"order": "the ground state's order (spins opposed in all of the Co2–Co3 pairs at 2.99 Å and all of the Co1–Co4 pairs at 3.03 Å)", "energy_meV_per_magnetic_atom": 0}, {"order": "spins opposed in all of the Co2–Co3 pairs at 2.99 Å and 3/4 of the Co1–Co4 pairs at 3.03 Å", "energy_meV_per_magnetic_atom": 5.5}, {"order": "spins opposed in all of the Co2–Co3 pairs at 2.99 Å (0.5 μB on only 5/6 of the Co)", "energy_meV_per_magnetic_atom": 12.9}]}, "structure": {"cell": {"a": 5.576, "c": 13.697}, "sites": [["Co", "2a", 0, 0, 0], ["Co", "2c", 0, 0.5, 0.25], ["Co", "4e", 0, 0, 0.3282], ["Co", "4h", 0, 0.5, 0.5867], ["Ga", "4f", 0.3233, 0.1767, 0.25], ["Ga", "8i", 0.1562, 0.2687, 0.4483], ["Ga", "8i", 0.1632, 0.8011, 0.1516]], "relaxed_in": "r²SCAN", "starting_structure": "a guess, made by putting other elements into another crystal's structure, and relaxing or resizing it with learned potentials"}, "ground_state": {"method": "r²SCAN", "program": "dft", "energy_above_hull_meV_per_atom": 88}, "notes_on_the_results": {"notes": ["By their coarse meshes of k-points, the list's energies can be several meV off.", "Another structure of this formula, one built by analogy in space group P-1, lies 55 meV per atom below the crystal.", "Spins are opposed in all of the Co2–Co3 pairs at 2.99 Å and in all of the Co3–Co4 pairs at 3.02 Å.", "This is the lowest state found from 72 collinear starts. The list's distances and energies, per Co, are from rougher runs with fewer k-points, on the structure relaxed from parallel spins. Some spins of a parallel start turned over by themselves, so there is no relaxed parallel state to compare with. The list leaves out the state without moments, which lies at +17.7."]}}